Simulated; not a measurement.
{"material": "amorphous SiO₂/largely crystalline HfO₂ with an oxide layer of 50% Ce and 50% W", "family": "dipole layers between amorphous silica and largely crystalline hafnia", "design": {"dopant": "Ce", "codopant": "W", "share": 50}, "added_cations_1e14_per_cm2": {"Ce": 3.63, "W": 3.63}, "method": "Learned potentials made this structure. NEP89 quenched the two films, and PET-MAD relaxed them, and then, with every mass set to 25 u, melted the middle of the stack at 5000 K, held it at 3200 K for 4.5 ps, cooled it to 1400 K in 9 ps and then to 100 K, and relaxed it. r²SCAN at 500 eV (PAW, Γ point, dipole correction) then relaxed it for up to 12 steps, towards 0.12 eV/Å. Atoms tagged 0 stayed where the potentials put them, and those tagged 2 moved as one body. The undoped stacks' and crystalline oxides' values were calculated beforehand in the DFT code, with the same PAW files. A threshold shift is the vacuum step of a blank, which is the same stack with a layer of HfO₂, less this stack's.", "check_against_measurements": "This method missed its check: for six elements, differences between mean shifts were 0.32 V off, where 0.25 was allowed and predicting no change gives 0.44. That supports a large change's direction, and not its size. The other quantities are unchecked. No measured shift was compared for Ce. No measured shift was compared for W.", "limits": "There is no silicon channel, gate metal or fixed charge, and the layer was put at the interface by hand. The potentials have no explicit long-range electrostatics. PET-MAD's energies favour large dipoles more than r²SCAN's do, so it probably exaggerates differences between layers. The slab's free faces can set its gap. The melt's height is fixed by an assumed volume for each oxide, which the added thickness mostly repeats.", "note": "This is one small glass. Its step scatters from glass to glass by 0.6 to 1.2 V, depending on the layer, so only the mean of many is a prediction. A state's shares are as the DFT code divides it among the atoms, and another division would give other shares.", "zero_of_the_shifts": "The blank only adds HfO₂ to HfO₂, which should shift nothing, yet its vacuum step lies 0.26 ± 0.05 V from that of the stack with no layer, for an unknown cause. So the zero of these shifts is unsure by about that much, and those from the blank were mostly more negative than the measured ones.", "threshold_shift_of_all_cells_V": {"mean": -0.465, "standard_error": 0.059, "cells": 124, "mean_from_the_stack_with_no_layer": -0.196}, "r2SCAN": {"vacuum_step_hafnia_less_silica_eV": -0.412, "slab_gap_eV": 1.456, "highest_filled_state_shares": {"O": 0.95, "Si": 0.0, "Hf": 0.04, "Ce": 0.01, "W": 0.0}, "lowest_empty_state_shares": {"O": 0.04, "Si": 0.0, "Hf": 0.0, "Ce": 0.96, "W": 0.0}, "threshold_shift_V": -1.278, "largest_force_left_eV_per_angstrom": 0.089, "dopants": {"Ce": {"effective_coordination_number": 3.8, "oxygen_bond_angstrom": 2.148, "share_of_its_oxygens_on_Si": 0.21, "share_of_its_oxygens_on_Hf": 0.79}, "W": {"effective_coordination_number": 4.81, "oxygen_bond_angstrom": 1.846, "share_of_its_oxygens_on_Si": 0.38, "share_of_its_oxygens_on_Hf": 0.57}}, "Si_O_Si_bridges": 40, "oxygens_on_one_Si": 16, "O_O_bonds": 0}, "structure_from_the_learned_potentials": {"cell_angstrom": [10.5, 10.5, 30.0], "elements": "O O O O O O O O O Si O O Si Si O Si Si Si O O O O O O O Si O O O O O Si O O O O O O O O O O Si Si Si O Si O O O Si O O O Si Si O O Si Si Si O Si O Si Si O O Si O Si Si O Hf O O O O O O O Hf Hf O O O Hf Hf O Hf O O O Hf Hf O Hf O O O Hf O O O O O O Hf O O O O Hf O O Hf O Hf Hf O O O O Hf O Hf O O O O O Hf O Hf Hf O Hf Hf O Hf O Hf O O O O O Ce O W O O O O O O O O W Ce O O Ce O W O O W O Ce O O", "tags": "1001000100101011101011011101100011011110001100100000001011101111101100002221211212211121211222111111121212112122211111221221121112222212212221221111111111111111111111111111", "positions_angstrom": [[4.74, 9.362, 10.758], [7.977, 2.748, 6.818], [0.426, 9.484, 7.401], [9.573, 5.956, 15.473], [2.584, 2.646, 5.691], [4.185, 0.449, 6.152], [9.515, 9.741, 5.214], [8.412, 5.978, 10.177], [2.039, 4.202, 7.717], [7.746, 1.691, 8.014], [0.811, 1.545, 11.997], [6.371, 1.012, 7.557], [2.92, 1.999, 9.167], [0.568, 9.525, 5.774], [4.927, 8.841, 13.886], [5.095, 4.4, 9.225], [3.452, 10.128, 11.288], [9.56, 9.828, 8.188], [6.984, 10.047, 9.928], [1.297, 8.131, 5.277], [9.014, 5.68, 12.752], [2.31, 8.966, 11.379], [8.597, 4.931, 5.577], [6.585, 6.506, 12.154], [7.431, 2.131, 9.544], [9.798, 8.748, 11.15], [0.085, 3.268, 6.189], [9.852, 0.113, 16.26], [5.205, 4.825, 10.793], [8.351, 9.051, 7.433], [9.152, 0.88, 8.018], [5.559, 10.349, 6.81], [8.419, 8.113, 11.643], [9.726, 9.498, 9.733], [2.138, 6.81, 7.452], [1.893, 2.914, 10.057], [3.26, 2.88, 12.295], [4.318, 2.933, 8.98], [1.914, 5.857, 9.987], [9.245, 4.48, 8.161], [2.243, 1.184, 7.843], [7.773, 6.522, 7.528], [8.163, 6.5, 11.709], [5.398, 6.431, 11.073], [9.147, 3.828, 6.652], [1.614, 5.299, 5.394], [9.435, 1.467, 15.453], [8.038, 7.598, 5.191], [1.598, 0.23, 5.441], [6.657, 4.666, 8.788], [1.607, 3.85, 6.199], [4.051, 5.562, 8.711], [10.165, 6.702, 6.557], [6.602, 9.758, 5.67], [7.272, 0.975, 10.669], [1.216, 6.734, 6.117], [0.961, 4.098, 12.411], [8.01, 1.925, 16.046], [5.743, 9.012, 9.562], [2.69, 1.112, 6.274], [6.75, 5.61, 17.867], [3.218, 0.763, 10.165], [9.946, 0.795, 12.428], [5.924, 7.404, 9.819], [1.665, 2.894, 11.68], [8.066, 5.465, 8.708], [9.982, 3.335, 18.216], [5.848, 3.439, 13.448], [8.619, 6.443, 6.155], [5.19, 9.317, 8.042], [2.451, 5.576, 8.465], [8.099, 9.102, 5.821], [5.521, 3.862, 22.992], [4.052, 7.362, 24.379], [2.756, 2.115, 24.754], [2.242, 1.934, 17.115], [5.198, 9.112, 24.804], [6.774, 5.696, 21.202], [7.828, 3.881, 19.615], [8.051, 3.863, 22.802], [2.085, 9.942, 15.366], [6.638, 5.612, 23.282], [1.387, 2.115, 23.279], [0.696, 0.651, 18.769], [4.803, 1.464, 14.523], [2.15, 6.91, 19.202], [1.388, 9.114, 23.277], [0.398, 7.654, 19.69], [10.449, 2.112, 24.806], [6.577, 0.42, 20.007], [7.56, 8.38, 15.663], [2.757, 9.117, 24.752], [2.755, 5.618, 24.753], [4.051, 0.362, 24.382], [5.872, 3.961, 20.42], [4.109, 2.889, 19.776], [2.589, 3.791, 20.672], [4.482, 0.398, 16.87], [4.595, 3.471, 16.425], [9.253, 2.146, 21.121], [1.166, 10.08, 17.127], [2.802, 7.364, 22.794], [1.34, 2.31, 21.152], [5.196, 5.611, 24.804], [1.157, 8.924, 21.031], [8.006, 5.615, 24.758], [6.411, 2.071, 21.162], [5.918, 4.397, 15.399], [0.271, 3.864, 22.992], [9.102, 8.805, 19.815], [0.272, 7.364, 22.991], [10.45, 9.114, 24.804], [9.302, 7.363, 24.384], [9.421, 1.235, 13.868], [4.604, 0.23, 19.4], [4.303, 2.134, 17.85], [6.742, 9.136, 21.097], [3.964, 10.122, 14.998], [4.05, 3.861, 24.382], [8.052, 0.364, 22.8], [9.549, 6.322, 20.439], [8.008, 2.115, 24.759], [8.053, 7.362, 22.8], [5.825, 7.567, 15.044], [4.164, 5.211, 20.938], [6.639, 2.114, 23.284], [1.546, 4.681, 16.199], [0.152, 8.435, 17.748], [4.622, 7.945, 19.509], [2.801, 0.364, 22.796], [5.523, 0.364, 22.992], [9.304, 0.362, 24.383], [0.273, 0.364, 22.988], [1.387, 5.615, 23.278], [3.3, 6.93, 20.732], [5.198, 2.112, 24.809], [6.639, 9.113, 23.282], [8.064, 2.584, 17.973], [5.525, 7.362, 22.991], [9.301, 3.863, 24.386], [8.007, 9.116, 24.757], [7.767, 7.394, 20.595], [2.799, 3.864, 22.798], [10.449, 5.614, 24.807], [6.481, 9.501, 18.285], [1.851, 4.028, 18.787], [5.995, 1.374, 11.641], [0.034, 5.053, 14.209], [1.674, 6.647, 13.042], [2.056, 7.105, 11.429], [8.642, 1.023, 11.488], [3.66, 0.343, 12.718], [1.536, 5.528, 21.214], [4.632, 8.525, 16.439], [6.201, 2.075, 18.483], [10.305, 9.731, 12.32], [7.592, 6.815, 18.569], [5.597, 4.982, 18.763], [1.105, 3.372, 17.259], [10.278, 0.426, 20.526], [7.435, 4.367, 16.98], [0.006, 2.678, 15.705], [8.416, 8.953, 17.415], [5.968, 6.188, 16.576], [4.819, 2.11, 12.871], [2.734, 9.319, 18.168], [8.344, 0.774, 19.004], [4.53, 9.251, 18.23], [3.913, 6.892, 11.524], [9.628, 4.069, 20.762], [0.303, 7.515, 10.922], [5.215, 5.822, 14.317]]}, "structure_after_r2SCAN": {"cell_angstrom": [10.5, 10.5, 30.0], "elements": "O O O O O O O O O Si O O Si Si O Si Si Si O O O O O O O Si O O O O O Si O O O O O O O O O O Si Si Si O Si O O O Si O O O Si Si O O Si Si Si O Si O Si Si O O Si O Si Si O Hf O O O O O O O Hf Hf O O O Hf Hf O Hf O O O Hf Hf O Hf O O O Hf O O O O O O Hf O O O O Hf O O Hf O Hf Hf O O O O Hf O Hf O O O O O Hf O Hf Hf O Hf Hf O Hf O Hf O O O O O Ce O W O O O O O O O O W Ce O O Ce O W O O W O Ce O O", "tags": "1001000100101011101011011101100011011110001100100000001011101111101100002221211212211121211222111111121212112122211111221221121112222212212221221111111111111111111111111111", "positions_angstrom": [[4.764, 9.338, 10.755], [7.977, 2.748, 6.818], [0.426, 9.484, 7.401], [9.566, 5.97, 15.546], [2.584, 2.646, 5.691], [4.185, 0.449, 6.152], [9.515, 9.741, 5.214], [8.397, 5.993, 10.177], [2.039, 4.202, 7.717], [7.746, 1.691, 8.014], [0.777, 1.634, 12.025], [6.371, 1.012, 7.557], [2.933, 1.997, 9.167], [0.568, 9.525, 5.774], [4.819, 8.726, 13.783], [5.096, 4.4, 9.223], [3.455, 10.095, 11.236], [9.56, 9.828, 8.188], [7.003, 10.026, 9.89], [1.297, 8.131, 5.277], [8.982, 5.7, 12.77], [2.307, 8.937, 11.243], [8.597, 4.931, 5.577], [6.568, 6.54, 12.156], [7.419, 2.129, 9.537], [9.81, 8.735, 11.147], [0.085, 3.268, 6.189], [9.757, -0.012, 16.19], [5.22, 4.818, 10.79], [8.351, 9.051, 7.433], [9.152, 0.88, 8.018], [5.559, 10.349, 6.81], [8.42, 8.133, 11.655], [9.736, 9.46, 9.717], [2.138, 6.81, 7.452], [1.913, 2.9, 10.062], [3.264, 2.842, 12.311], [4.328, 2.933, 8.965], [1.891, 5.849, 9.966], [9.245, 4.48, 8.161], [2.243, 1.184, 7.843], [7.773, 6.522, 7.528], [8.154, 6.52, 11.715], [5.395, 6.428, 11.061], [9.147, 3.828, 6.652], [1.614, 5.299, 5.394], [9.364, 1.367, 15.408], [8.038, 7.598, 5.191], [1.598, 0.23, 5.441], [6.657, 4.666, 8.788], [1.607, 3.85, 6.199], [4.051, 5.562, 8.711], [10.165, 6.702, 6.557], [6.602, 9.758, 5.67], [7.278, 0.949, 10.644], [1.216, 6.734, 6.117], [1.042, 4.229, 12.343], [7.94, 1.834, 15.983], [5.758, 8.993, 9.553], [2.69, 1.112, 6.274], [6.701, 5.519, 17.79], [3.26, 0.74, 10.121], [9.952, 0.797, 12.394], [5.926, 7.384, 9.796], [1.677, 2.952, 11.689], [8.066, 5.465, 8.708], [9.906, 3.185, 18.176], [5.875, 3.335, 13.425], [8.619, 6.443, 6.155], [5.19, 9.317, 8.042], [2.451, 5.576, 8.465], [8.099, 9.102, 5.821], [5.473, 3.754, 22.91], [4.003, 7.254, 24.298], [2.708, 2.007, 24.673], [2.186, 1.834, 17.088], [5.15, 9.004, 24.723], [6.736, 5.591, 21.117], [7.756, 3.774, 19.532], [8.003, 3.755, 22.72], [2.016, 9.884, 15.275], [6.59, 5.504, 23.201], [1.339, 2.007, 23.198], [0.608, 0.49, 18.685], [4.837, 1.334, 14.482], [2.088, 6.807, 19.109], [1.34, 9.006, 23.196], [0.336, 7.546, 19.577], [10.401, 2.004, 24.724], [6.489, 0.317, 19.927], [7.46, 8.328, 15.544], [2.709, 9.008, 24.67], [2.707, 5.51, 24.672], [4.003, 0.254, 24.3], [5.805, 3.865, 20.335], [4.047, 2.793, 19.682], [2.538, 3.676, 20.601], [4.42, 0.285, 16.789], [4.544, 3.351, 16.347], [9.206, 2.052, 21.062], [1.09, 9.959, 17.034], [2.753, 7.256, 22.713], [1.278, 2.197, 21.067], [5.148, 5.503, 24.723], [1.084, 8.801, 20.935], [7.958, 5.507, 24.677], [6.346, 1.966, 21.078], [5.863, 4.306, 15.353], [0.223, 3.756, 22.911], [9.048, 8.691, 19.718], [0.224, 7.256, 22.91], [10.402, 9.006, 24.723], [9.254, 7.255, 24.303], [9.349, 1.158, 13.823], [4.514, 0.087, 19.338], [4.239, 2.018, 17.765], [6.697, 9.033, 21.009], [3.898, 10.024, 14.918], [4.002, 3.753, 24.301], [8.003, 0.255, 22.719], [9.5, 6.208, 20.343], [7.96, 2.007, 24.678], [8.005, 7.254, 22.719], [5.734, 7.463, 14.931], [4.101, 5.113, 20.854], [6.591, 2.006, 23.203], [1.509, 4.566, 16.156], [0.077, 8.32, 17.633], [4.567, 7.811, 19.398], [2.753, 0.256, 22.714], [5.475, 0.256, 22.911], [9.256, 0.254, 24.302], [0.224, 0.255, 22.907], [1.338, 5.507, 23.197], [3.225, 6.823, 20.647], [5.15, 2.004, 24.728], [6.591, 9.005, 23.2], [7.989, 2.472, 17.92], [5.477, 7.254, 22.91], [9.253, 3.755, 24.305], [7.959, 9.008, 24.676], [7.712, 7.287, 20.527], [2.751, 3.756, 22.717], [10.4, 5.506, 24.726], [6.408, 9.405, 18.171], [1.731, 3.931, 18.754], [6.002, 1.309, 11.618], [0.073, 5.196, 14.229], [1.709, 6.768, 13.084], [2.048, 7.094, 11.42], [8.667, 0.99, 11.421], [3.614, 0.298, 12.674], [1.484, 5.42, 21.128], [4.542, 8.404, 16.337], [6.129, 1.938, 18.409], [10.365, 9.745, 12.269], [7.532, 6.731, 18.494], [5.543, 4.891, 18.678], [1.035, 3.26, 17.21], [10.207, 0.302, 20.467], [7.377, 4.262, 16.919], [-0.034, 2.54, 15.684], [8.342, 8.836, 17.303], [5.958, 6.113, 16.486], [4.819, 2.027, 12.854], [2.66, 9.199, 18.068], [8.28, 0.668, 18.967], [4.456, 9.131, 18.142], [3.899, 6.865, 11.497], [9.563, 3.972, 20.692], [0.279, 7.471, 10.942], [5.107, 5.7, 14.251]]}, "run_times": ["melt and quench of 2 cells with the learned potential PET-MAD, 64 runs (172 atoms): 3,196 to 5,453 s each on 4 vCPUs (AMD EPYC).", "r²SCAN relaxation, 128 runs (172 atoms): 432 to 8,788 s each on 16 vCPUs (AMD EPYC, Intel Xeon).", "HSE06 single point, 4 runs (172 atoms): 599 to 1,943 s each on 16 vCPUs (AMD EPYC, Intel Xeon)."]}